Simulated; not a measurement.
{"formula": "RuB4", "space_group": "Pmmn", "property": "optical response and colour of a metal", "method": {"name": "r²SCAN", "program": "dft", "known_error": "In our tests on 21 metals, its reflectance near 633 nm missed the measured one by 4 percentage points in the median, but by 19 to 28 in copper, TiN and AuAl₂, and in an earlier test by 38 in VN."}, "notes": ["The spectrum is that of independent particles, without local fields or spin–orbit coupling. The free electrons' damping isn't calculated, but taken as 0.1 eV. The transitions between bands are smeared by 0.1 eV, and their lifetimes, which would smooth peaks and dips, are left out.", "A reflectance is a flat surface's at normal incidence, and the colour is that of its mirror reflection in daylight. They and ε are means over polarisations. The film is free-standing and has that mean ε, and the sunlight is AM1.5G. The sphere is far smaller than the wavelength, and a value for a range is a mean over photon energy.", "The lowest plasmon is taken as the first energy at which ε₁ rises through zero with an ε₂ under 2, or under 5 if that zero is sharp."], "values": {"unscreened_plasma_energy_of_free_electrons_eV": 2.59, "least_unscreened_plasma_energy_over_polarisations_eV": 1.85, "polarisation_of_plasmon_and_onset": "along a", "lowest_plasmon_eV": null, "interband_onset_eV": null, "reflectance_percent": {"450 nm": 42, "550 nm": 45, "633 nm": 41, "650 nm": 41}, "permittivity_at_633_nm": {"ε1": 19, "ε2": 7.4}, "interband_ε2": {"0.5 eV": 5.9, "0.75 eV": 3.1, "1 eV": 2.5, "1.25 eV": 3.2, "1.5 eV": 3.5, "2 eV": 8.0, "3 eV": 9.5, "5 eV": 13}, "colour_CIELAB": {"L*": 72, "a*": -3, "b*": 2, "C*": 4}, "sunlight_absorbed_by_an_opaque_piece_percent": 60, "daylight_through_a_10_nm_film_percent": 31, "width_of_hyperbolic_range_eV": 0.33, "absorption_of_a_small_sphere_in_water_um2_per_um3": {"400 to 700 nm": 7.1, "700 to 1350 nm": 2.9}, "mean_interband_ε2_from_800_to_2500_nm": 3.3}, "structure": {"origin_choice": 2, "cell": {"a": 2.872, "b": 7.048, "c": 3.987}, "sites": [["Ru", "2a", 0.25, 0.25, 0.0003], ["B", "4e", 0.25, 0.0965, 0.5172], ["B", "4e", 0.25, 0.5459, 0.1891]], "relaxed_in": "r²SCAN", "starting_structure": "a calculated one from the Open Quantum Materials Database"}, "ground_state": {"method": "r²SCAN", "program": "dft", "energy_above_hull_meV_per_atom": 98, "magnetic_order": "none"}, "notes_on_the_results": {"notes": ["The free electrons' plasma energy is 2.59 eV (3.6 along a, 1.8 along b and 1.9 along c). The plasmon is given for light polarised along a, where the crystal conducts best. That polarisation's ε₁ first rises through zero at 1.03 eV, but with an ε₂ of 5.0 that is too damped to count as a plasmon. That polarisation has no plasmon up to 24 eV.", "Up to 8 eV, the mean ε₂ of the transitions between bands has local peaks of 13 at 2.2 eV, 14 at 4.4 eV and 16 at 5.6 eV. For light polarised along a, the ε₂ of the transitions between bands is already over 1 at 0.3 eV, the lowest energy that is looked at, so no onset is given.", "At 633 nm, depending on the polarisation, it reflects 44% along a, 40% along b and 39% along c, a contrast of 5 points.", "Between 0.5 and 5 eV, a small sphere of it in water absorbs with its most prominent peak at 0.96 eV, where its cross-section for each volume is 6.5 μm² per μm³ and ε is −2.6 + 5.6i for the polarisation that absorbs most. By 5 eV that cross-section has risen further, to 21. The sphere's plasmon needs ε₁ near −3.5 and a small ε₂.", "From 0.54 eV to 0.87 eV the crystal is hyperbolic: ε₁ is negative for one polarisation and positive for another, and in both larger in size than ε₂. The loss matters least at 0.61 eV, where ε is −30 + 15i along a, 7.6 + 3.8i along b and 6.1 + 2.8i along c. Its lower end is set by the positive ε₁, and just beyond it ε is 4.4 + 4.7i along b. Its upper end is set by the negative ε₁, and just beyond it ε is −6.3 + 6.5i along a."]}, "run_times": {"this_property": ["r²SCAN single point with independent-particle optics (10 atoms, 720 k-points, 40 empty bands): 12 min on 4 vCPUs (AMD EPYC)."]}}